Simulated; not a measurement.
{"series": "Quadrupole couplings: perfect cells of amorphous In₂O₃", "what_changes": "the cell, or the atom", "about": "These values are gathered from the members' own records, and the series may have further members that aren't given here. A pair of members is compared in the methods that have both. The methods disagree on it if two put it in opposite orders, each by more than any stated margin, and it's otherwise too close to tell if one is within that margin. Signs are counted likewise. A percentage is null where the mean size is within the margin. Agreement between methods doesn't show that they're right.", "quantities": [{"quantity": "the mean size of ¹¹⁵In's C_Q over a cell's atoms, in MHz", "methods_and_checks": ["Plane-wave PAW DFT in VASP 6.6.1, with the potentials In_d, Ga_d_GW, Zn, O and H, at 450 eV, in a periodic amorphous cell of about 72 metal atoms, made self-consistent at the one k-point (¼, ¼, ¼). Each run begins with a rough one in PBEsol, which in a charged cell gives a BRMIX warning, as it starts from neutral atoms. Every run is a single point at a structure that r²SCAN relaxed in our DFT code, in a cell that a learned potential had quenched. r²SCAN and LAK are meta-GGAs, and HSE06 is a screened hybrid. A quadrupole coupling, as NMR sees it, is C_Q = eQV_zz/h, where V_zz is the largest principal value in size of the electric field gradient at the nucleus, with the atoms at rest and no spin. η is that tensor's asymmetry, from 0 to 1, and near 1 the sign of C_Q means little. Q is 2.85783 for ²H, −25.58 for ¹⁷O, 772 for ¹¹⁵In, 107 for ⁷¹Ga and 122 for ⁶⁷Zn, in mb (Pyykkö, Mol. Phys. 116, 1328, 2018), the last good to 8%. The cores are frozen, so their polarisation is left out. Semicore r²SCAN frees the s and p shells under the metals' d shells, with their _sv_GW potentials at 520 eV. In, Ga and Zn count as bonded to O within 2.65, 2.35 and 2.5 Å, and to H within 2.45, 2.2 and 2.25, and H to O within 1.3. Against PySCF's r²SCAN with all electrons in 11 small molecules, the gradients at In, Ga and Zn were on average 10 to 12% too small with the usual potentials, and 2 to 4% with semicore ones, which free the next s and p shells. With either they were about 4% too small at O, and 3% too large at H. In four cells of amorphous InGaZnO₄, semicore potentials raised In's by 10%, Ga's by 9% and Zn's by 4%. No value here is corrected for that. In five defects' cells with the usual potentials, a cutoff of 600 eV or four k-points moved an element's in r²SCAN by under 1% on average. No larger cell was tried, and no second code has repeated a film. Against seven measured couplings of Zn, Ga and O in crystalline oxides and hydroxides, r²SCAN's median miss was 20%, which misses our bar of 15%, LAK's 20% and HSE06's 18%. r²SCAN's were 20 to 26% too small at three Ga, 43% at the one Zn, and up to 17% too large at three O. With semicore potentials, which we tried afterwards, its median miss was 18%. We found none at In or H, or in a film."], "members": [{"member": "cell 1", "r²SCAN": 198.0, "LAK": 197.0, "HSE06": 209.0, "semicore r²SCAN": 214.0}, {"member": "cell 2", "r²SCAN": 199.0, "LAK": 197.0, "HSE06": 210.0, "semicore r²SCAN": 216.0}, {"member": "cell 3", "r²SCAN": 197.0, "LAK": 196.0, "HSE06": 208.0, "semicore r²SCAN": 214.0}, {"member": "cell 4", "r²SCAN": 190.0, "LAK": 189.0, "HSE06": 200.0, "semicore r²SCAN": 204.0}, {"member": "cell 5", "r²SCAN": 194.0, "LAK": 193.0, "HSE06": 205.0, "semicore r²SCAN": 210.0}, {"member": "cell 6", "r²SCAN": 191.0, "LAK": 189.0, "HSE06": 201.0, "semicore r²SCAN": 207.0}, {"member": "cell 7", "r²SCAN": 203.0, "LAK": 201.0, "HSE06": 214.0, "semicore r²SCAN": 221.0}], "agreement": {"margin": 2.0, "all methods": {"on_each_member's_sign": {"agree": 7, "disagree": 0}, "on_each_pair's_order": {"agree": 17, "disagree": 0, "too_close_to_tell": 4}}, "LAK against r²SCAN": {"on_each_member's_sign": {"agree": 7, "disagree": 0}, "on_each_pair's_order": {"agree": 17, "disagree": 0, "too_close_to_tell": 4}, "mean_difference": -1.43, "mean_absolute_difference_as_percent_of_the_mean_size": 0.7, "mean_absolute_difference_in_changes_between_members_as_percent_of_their_mean_size": 10.2}, "HSE06 against r²SCAN": {"on_each_member's_sign": {"agree": 7, "disagree": 0}, "on_each_pair's_order": {"agree": 17, "disagree": 0, "too_close_to_tell": 4}, "mean_difference": 10.7, "mean_absolute_difference_as_percent_of_the_mean_size": 5.5, "mean_absolute_difference_in_changes_between_members_as_percent_of_their_mean_size": 8.5}, "semicore r²SCAN against r²SCAN": {"on_each_member's_sign": {"agree": 7, "disagree": 0}, "on_each_pair's_order": {"agree": 17, "disagree": 0, "too_close_to_tell": 4}, "mean_difference": 16.3, "mean_absolute_difference_as_percent_of_the_mean_size": 8.3, "mean_absolute_difference_in_changes_between_members_as_percent_of_their_mean_size": 25.4}}}, {"quantity": "the mean size of ¹⁷O's C_Q over a cell's atoms, in MHz", "methods_and_checks": ["Plane-wave PAW DFT in VASP 6.6.1, with the potentials In_d, Ga_d_GW, Zn, O and H, at 450 eV, in a periodic amorphous cell of about 72 metal atoms, made self-consistent at the one k-point (¼, ¼, ¼). Each run begins with a rough one in PBEsol, which in a charged cell gives a BRMIX warning, as it starts from neutral atoms. Every run is a single point at a structure that r²SCAN relaxed in our DFT code, in a cell that a learned potential had quenched. r²SCAN and LAK are meta-GGAs, and HSE06 is a screened hybrid. A quadrupole coupling, as NMR sees it, is C_Q = eQV_zz/h, where V_zz is the largest principal value in size of the electric field gradient at the nucleus, with the atoms at rest and no spin. η is that tensor's asymmetry, from 0 to 1, and near 1 the sign of C_Q means little. Q is 2.85783 for ²H, −25.58 for ¹⁷O, 772 for ¹¹⁵In, 107 for ⁷¹Ga and 122 for ⁶⁷Zn, in mb (Pyykkö, Mol. Phys. 116, 1328, 2018), the last good to 8%. The cores are frozen, so their polarisation is left out. Semicore r²SCAN frees the s and p shells under the metals' d shells, with their _sv_GW potentials at 520 eV. In, Ga and Zn count as bonded to O within 2.65, 2.35 and 2.5 Å, and to H within 2.45, 2.2 and 2.25, and H to O within 1.3. Against PySCF's r²SCAN with all electrons in 11 small molecules, the gradients at In, Ga and Zn were on average 10 to 12% too small with the usual potentials, and 2 to 4% with semicore ones, which free the next s and p shells. With either they were about 4% too small at O, and 3% too large at H. In four cells of amorphous InGaZnO₄, semicore potentials raised In's by 10%, Ga's by 9% and Zn's by 4%. No value here is corrected for that. In five defects' cells with the usual potentials, a cutoff of 600 eV or four k-points moved an element's in r²SCAN by under 1% on average. No larger cell was tried, and no second code has repeated a film. Against seven measured couplings of Zn, Ga and O in crystalline oxides and hydroxides, r²SCAN's median miss was 20%, which misses our bar of 15%, LAK's 20% and HSE06's 18%. r²SCAN's were 20 to 26% too small at three Ga, 43% at the one Zn, and up to 17% too large at three O. With semicore potentials, which we tried afterwards, its median miss was 18%. We found none at In or H, or in a film."], "members": [{"member": "cell 1", "r²SCAN": 3.07, "LAK": 2.85, "HSE06": 3.25, "semicore r²SCAN": 3.06}, {"member": "cell 2", "r²SCAN": 3.32, "LAK": 3.07, "HSE06": 3.51, "semicore r²SCAN": 3.3}, {"member": "cell 3", "r²SCAN": 3.1, "LAK": 2.88, "HSE06": 3.28, "semicore r²SCAN": 3.09}, {"member": "cell 4", "r²SCAN": 2.94, "LAK": 2.73, "HSE06": 3.1, "semicore r²SCAN": 2.92}, {"member": "cell 5", "r²SCAN": 2.92, "LAK": 2.71, "HSE06": 3.09, "semicore r²SCAN": 2.91}, {"member": "cell 6", "r²SCAN": 3.04, "LAK": 2.82, "HSE06": 3.22, "semicore r²SCAN": 3.03}, {"member": "cell 7", "r²SCAN": 3.17, "LAK": 2.92, "HSE06": 3.36, "semicore r²SCAN": 3.16}], "agreement": {"margin": 0.02, "all methods": {"on_each_member's_sign": {"agree": 7, "disagree": 0}, "on_each_pair's_order": {"agree": 20, "disagree": 0, "too_close_to_tell": 1}}, "LAK against r²SCAN": {"on_each_member's_sign": {"agree": 7, "disagree": 0}, "on_each_pair's_order": {"agree": 20, "disagree": 0, "too_close_to_tell": 1}, "mean_difference": -0.226, "mean_absolute_difference_as_percent_of_the_mean_size": 7.3, "mean_absolute_difference_in_changes_between_members_as_percent_of_their_mean_size": 11.6}, "HSE06 against r²SCAN": {"on_each_member's_sign": {"agree": 7, "disagree": 0}, "on_each_pair's_order": {"agree": 20, "disagree": 0, "too_close_to_tell": 1}, "mean_difference": 0.179, "mean_absolute_difference_as_percent_of_the_mean_size": 5.8, "mean_absolute_difference_in_changes_between_members_as_percent_of_their_mean_size": 7.6}, "semicore r²SCAN against r²SCAN": {"on_each_member's_sign": {"agree": 7, "disagree": 0}, "on_each_pair's_order": {"agree": 20, "disagree": 0, "too_close_to_tell": 1}, "mean_difference": -0.0129, "mean_absolute_difference_as_percent_of_the_mean_size": 0.4, "mean_absolute_difference_in_changes_between_members_as_percent_of_their_mean_size": 2.9}}}]}